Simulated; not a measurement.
{"formula": "La4Cu6MnS10", "space_group": "P-1", "property": "lattice thermal conductivity", "of": {"temperature_K": 600}, "method": {"name": "the phonons' Boltzmann equation with three-phonon, four-phonon and isotope scattering but none by spins, and wave-like tunnelling between branches, on forces from r²SCAN", "program": "The DFT code, phono3py 4.13 and FourPhonon 1.3, with our own scripts for the force constants", "known_error": "In our tests near 300 K, some in PBEsol, crystals that were too anharmonic for this method or had imaginary modes came out at 0.3 to 4 times the measured value."}, "notes": ["The forces are those of the antiferromagnetic state that was calculated, at 0 K. Heat that the spins carry is left out, and so is their scattering of phonons. That scattering would lower the lattice's part, above all where the spins are disordered. In our test at 300 K, MnF₂, MnO and MnTe, and NiO and Fe₂O₃ with a U, came out at 0.7 to 1.4 times their measured conductivities, but Cr₂O₃ at 3.4 times.", "An element's sites are numbered in the order in which the structure lists them.", "Wavevectors q are in the reciprocal axes of the conventional cell.", "The remaining notes are on the crystal's structure and ground state.", "r²SCAN can choose the wrong magnetic order, or give one to a crystal that really has none."], "caution": "Some of these results are doubtful; see the notes after them.", "values": {"conductivity_W_per_m_K": null}, "structure": {"cell": {"a": 6.604, "b": 7.301, "c": 8.822, "alpha": 83.56, "beta": 74.3, "gamma": 89.86}, "sites": [["La", "2i", 0.2234, 0.426, 0.6722], ["La", "2i", 0.4421, 0.0899, 0.2523], ["Cu", "2i", 0.057, 0.8391, 0.5492], ["Cu", "2i", 0.1671, 0.4041, 0.0734], ["Cu", "2i", 0.2764, 0.7039, 0.1543], ["Mn", "1a", 0, 0, 0], ["S", "2i", 0.0293, 0.9142, 0.283], ["S", "2i", 0.1802, 0.4069, 0.3315], ["S", "2i", 0.1804, 0.6924, 0.9187], ["S", "2i", 0.372, 0.2056, 0.9258], ["S", "2i", 0.41, 0.7707, 0.4997]], "relaxed_in": "r²SCAN", "starting_structure": "a measured one from the Crystallography Open Database"}, "ground_state": {"method": "r²SCAN", "program": "dft", "energy_above_hull_meV_per_atom": 6, "magnetic_order": "antiferromagnetic"}, "notes_on_the_results": {"notes": ["The conductivity isn't settled, since in displacements as large as thermal motion's at 600 K the cubic forces are 31.2% of the harmonic ones, and we trust force constants of the lattice at rest only up to 30%. The fitted force constants give no imaginary phonon.", "Its phonons' widths are on average 19.0% of their frequencies, counting none as over 100%, where we trust this perturbation theory only up to 8%. Without four-phonon scattering, whose calculated rates are unsure once they are so high, the mean width would be 11.4%. The solution itself came to 0.54 W/(m K), as a mean over directions. That and the figures below may be far off, and count as no values. In our tests, crystals that were too anharmonic mostly came out at 0.4 to 0.9 times their measured conductivities, but CuI at 4 times. The force constants were fitted to the forces in 70 randomly displaced supercells, with Born charges found by perturbation theory with PBEsol+U, on the crystal as relaxed in that, with a U of 3.9 eV on Mn.", "By direction, the solution came to 0.49 W/(m K) along a, 0.59 along b and 0.56 along c, and its principal values are 0.48, 0.54 and 0.61. The lowest lies 13° from the normal to b and c.", "The heat capacity is 2.10 MJ/(m³ K). In displacements as large as classical thermal motion's, the cubic forces are 31% of the harmonic ones. The strongest bonds set that figure, which says little of a loosely held atom. Over all the modes, most of which carry little heat, the phonons' widths are on average 19.0% of their frequencies, and would be 11.4% without four-phonon scattering. Four-phonon collisions make 26% of the scattering of those that carry the heat.", "Half of the heat is carried by phonons below 34 cm⁻¹, and nine tenths below 104, in a spectrum that reaches 340 and whose widest gap runs from 314 to 333. Half is carried by free paths of over 7.9 nm, in modes that hold 0.26% of the heat capacity. Half is carried by phonons that are faster than 2.4 km/s, and half by those that live longer than 2.8 ps. These medians follow whichever modes still carry the heat, so more scattering can raise them.", "By frequency, in steps of 20 cm⁻¹ from zero, the shares of the heat are 16, 48, 19, 4, 3, 3, 2 and 1%, with 5% above 160. By branch, counted from the lowest at each wavevector, the first 6 carry 33, 30, 18, 1, 1 and 1%, and the other 57 together 16%.", "These are the 8 modes with the largest shares of the heat on this mesh of 245 wavevectors, each with its number of equivalent wavevectors, its frequency, speed and lifetime, and their joint share: branch 1 at q = (1/7, 0, 0), ×2, 18 cm⁻¹, 2.4 km/s, 13 ps, 5.1%; branch 3 at q = (0, 0, 1/5), ×2, 38 cm⁻¹, 4.6 km/s, 3.2 ps, 4.8%; branch 3 at q = (1/7, 0, 1/5), ×2, 43 cm⁻¹, 4.3 km/s, 3.2 ps, 4.1%; branch 1 at q = (0, 1/7, 0), ×2, 18 cm⁻¹, 2.7 km/s, 8.9 ps, 3.8%; branch 3 at q = (0, 1/7, 0), ×2, 34 cm⁻¹, 4.9 km/s, 2.5 ps, 3.5%; branch 2 at q = (0, 1/7, 0), ×2, 19 cm⁻¹, 3.0 km/s, 6.5 ps, 3.4%; branch 1 at q = (0, 0, 1/5), ×2, 19 cm⁻¹, 2.4 km/s, 8.3 ps, 3.4%; branch 2 at q = (0, 0, 1/5), ×2, 23 cm⁻¹, 2.7 km/s, 6.2 ps, 3.3%. The modes nearest Γ also stand for the longer waves that the mesh misses, so their shares, and those of the lowest frequencies, depend on the mesh. The four-phonon rates are sampled at random, so the lifetime and share of a mode that is scattered mostly that way can be far off.", "It would be 21% higher without four-phonon scattering, the same with one isotope of each element, and the same by relaxation times. Tunnelling between modes gives 58% of it, or 0.32 W/(m K), which is left out of the shares of the heat above. Our own correction for the longest sound waves, which phono3py's mesh samples poorly, gives 10% of the conductivity. In grains of 100 nm, whose walls scatter every phonon, it is 0.52 W/(m K), or 96% as much. That includes 0.32 W/(m K) of tunnelling, which was calculated again with the walls' scattering added to the modes' widths. Of the heat in those grains, tunnelling aside, half is carried below 37 cm⁻¹ and nine tenths below 111, and the lowest three branches carry 80%. With tunnelling, the conductivity within such a grain is 0.47 W/(m K) along a, 0.57 along b and 0.53 along c. Tunnelling isn't calculated again for the mean values without four-phonon scattering and with one isotope of each element, but is held at 0.32 W/(m K).", "By the fitted force constants, the lowest optical mode at Γ is 55 cm⁻¹, with 92% of its kinetic energy on Cu (56% on Cu3 and 21% on Cu2); and the lowest mode of the waves that double the cell, at q = (0, 0, 1/2), is 43 cm⁻¹, with 45% of its kinetic energy on Cu (19% on Cu1 and 14% on Cu3), 39% on La (24% on La1 and 15% on La2) and 16% on S. A mode can be low because its atoms are heavy, so these shares needn't show which atom is held most loosely.", "At 600 K its phonons are strongly damped. Heat then also shifts their frequencies, which is left out, and can change the value by a third or more.", "A separate calculation of its harmonic spectrum, by frozen waves, found no imaginary mode at its own wavevectors.", "The remaining notes are on the crystal's structure and ground state.", "Without a U, the gap in r²SCAN of a compound with moments on an open d shell can be several times too narrow."]}, "run_times": {"this_property": ["Drawing of randomly displaced supercells: 5 s on 4 vCPUs (AMD EPYC).", "r²SCAN single point, 74 runs (spin-polarised): from 42 s (126 atoms, 2 k-points) to 8.2 min (210 atoms, 2×2×2 k-mesh) on 16 vCPUs (AMD EPYC), summing to 3.4 h.", "PBEsol+U single point, 2 runs (42 atoms, spin-polarised): 18 s (18 k-points) and 68 s (60 k-points) on 16 vCPUs (AMD EPYC).", "PBEsol+U relaxation (42 atoms, 18 k-points, spin-polarised, 6 steps): 62 s on 16 vCPUs (AMD EPYC).", "PBEsol+U single point with band energies, 3 runs (42 atoms, 60 k-points, spin-polarised): from 2.3 min (bands at 45 k-points) to 3.2 min (bands at 44 k-points) on 16 vCPUs (AMD EPYC), summing to 8.8 min.", "PBEsol+U DFPT permittivity and Born charges with their ground state (42 atoms, 3×3×3 k-mesh, spin-polarised): 75 min on 32 vCPUs (Intel Xeon).", "phono3py and FourPhonon, phonon Boltzmann transport with three-phonon scattering and randomly sampled four-phonon processes, after a fit of force constants to given forces (21 atoms, 245 three-phonon q-points): 14 min on 16 vCPUs (AMD EPYC).", "Together these used 101 vCPU-hours."]}}